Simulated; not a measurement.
{"formula": "LaFe9Si4", "space_group": "I4/mcm", "property": "relaxed structure and formation energy", "method": {"name": "r²SCAN", "program": "dft", "known_error": "On magnetic metals in our tests, it missed measured formation enthalpies by 0.08 eV per atom and volumes by 2% on average. Its competing phases and elements may have used one too. Put on one zero, their energies agreed within 0.13 meV per atom in nine of ten, but about one magnetic run in fifty ended in another state."}, "notes": ["A learned potential took the relaxation's first steps, and DFT finished it. No distortion of lower symmetry was looked for, except any that an order of spins or orbitals brings, so the crystal may be unstable against one.", "The hull is built from a list of measured and predicted phases of these elements, in the same method. Most of those were relaxed by a learned potential and then loosely by DFT, which in a few left the potential's cell as it was.", "In our tests the cohesive energies of 22 transition metals missed by 0.4 eV per atom on average, and a compound carries its elements' errors in proportion.", "The states at the Fermi level are averaged over about 0.1 eV.", "A label such as Fe1 counts that element's sites, in the structure's order.", "The formation energy is relative to double hcp La, ferromagnetic bcc Fe and diamond Si.", "Our list of phases has no other structure of this formula, so none was compared.", "r²SCAN puts the magnetic metals Cr, Fe and Co too low in energy beside many of their compounds, so one that has been made can seem unstable, most of all where that element is among its competing phases. In our tests, the formation energies of CoSb, Co₂P, Zr₂Co, HfCo₂, FeGe, FeSi and Cr₃Si lay about 0.1 to 0.2 eV per atom above measured ones, but those of Pt's alloys with Cr or Fe (CrPt₃, FePt, FePt₃ and Fe₃Pt) lay about as far below.", "r²SCAN can give a metal moments that are too large, or that the real one lacks, and can choose the wrong order."], "values": {"formation_energy_eV_per_atom": -0.286, "energy_above_hull_meV_per_atom": 33, "cohesive_energy_eV_per_atom": 4.9, "band_gap_eV": 0.0, "states_at_fermi_level_per_eV_per_atom": 0.67, "unenhanced_sommerfeld_coefficient_mJ_per_K2_per_mol_of_atoms": 1.59, "density_g_per_cm3": 6.61, "volume_Å3_per_atom": 13.52, "magnetic_order": "ferromagnetic", "kind_of_order_is_decided_in_this_method": true, "net_moment_μB_per_formula_unit": 21.69, "dimensions_of_bonding": 3, "is_polar": false, "nearest_neighbours_Å": {"Fe–Fe": 2.42, "Fe–Si": 2.45, "La–Si": 3.33}, "neighbours": {"La": "8 Si at 3.33 Å and 16 Fe (8 at 3.34 and 8 at 3.38 Å)", "Fe1": "8 Fe (4 at 2.45 and 4 at 2.46 Å) and 4 Si at 2.47 Å [icosahedron]", "Fe2": "6 Fe at 2.42 to 2.66 Å, 4 Si (2 at 2.51 and 2 at 2.58 Å) and 2 La at 3.38 Å", "Fe3": "4 Si (1 at 2.45, 1 at 2.47 and 2 at 2.51 Å), 6 Fe at 2.46 to 2.61 Å and 2 La at 3.34 Å", "Si": "9 Fe at 2.45 to 2.58 Å, 1 Si at 2.81 Å and 2 La at 3.33 Å"}, "lowest_mixture_of_other_formulas": [{"formula": "Fe3Si", "space_group": "Pm-3n", "share_of_atoms": 0.571, "formation_energy_eV_per_atom": -0.217, "structure_is_from": "our own calculations"}, {"formula": "LaFe3Si2", "space_group": "P6_3/mmc", "share_of_atoms": 0.429, "formation_energy_eV_per_atom": -0.456, "structure_is_from": "Alexandria"}], "energy_above_that_mixture_meV_per_atom": 33}, "structure": {"cell": {"a": 8.052, "c": 11.68}, "sites": [["La", "4a", 0, 0, 0.25], ["Fe", "4d", 0, 0.5, 0], ["Fe", "16k", 0.0635, 0.2029, 0], ["Fe", "16l", 0.1148, 0.6148, 0.3219], ["Si", "16l", 0.1786, 0.6786, 0.1201]], "relaxed_in": "r²SCAN", "before_relaxation": {"source": "a calculated one from the Materials Project", "space_group": "I4/mcm", "cell": {"a": 7.91, "c": 11.568}, "sites": [["La", "4a", 0, 0, 0.25], ["Fe", "4d", 0, 0.5, 0], ["Fe", "16k", 0.0637, 0.2014, 0], ["Fe", "16l", 0.1192, 0.6192, 0.3197], ["Si", "16l", 0.1763, 0.6763, 0.12]]}}, "notes_on_the_results": {"notes": ["The Fe₃Si in the mixture lies 15 meV per atom below a measured form, which is in space group Fm-3m (COD 9015475).", "The relaxed crystal is itself among the listed phases, one from the Materials Project, and the Materials Project or the COD lists a sample in its space group."]}, "run_times": {"relaxation_and_ground_state": ["The learned potential PET-OMat, first guess at the structure, which DFT may not use (28 atoms): 9 s on 4 vCPUs (AMD EPYC).", "r²SCAN single point, 2 runs (28 atoms): 23 s (3×3×3 k-mesh, spin-polarised) and 26 s (5×5×5 k-mesh, light settings) on 4 vCPUs (AMD EPYC).", "r²SCAN single point, 16 runs (spin-polarised): from 14 s to 1.8 min (both of those: 28 atoms, 5×5×5 k-mesh, light settings) on 16 vCPUs (AMD EPYC), summing to 9.6 min.", "r²SCAN relaxation, 4 runs (spin-polarised): from 40 s (28 atoms, 5×5×5 k-mesh, 7 steps) to 1.8 min (28 atoms, 5×5×5 k-mesh, 11 steps) on 16 vCPUs (AMD EPYC), summing to 4.7 min.", "r²SCAN single point, 3 runs (28 atoms, 5×5×5 k-mesh, spin-polarised, light settings): 4.6 to 8.4 min each on 16 vCPUs (AMD EPYC), summing to 19 min.", "r²SCAN single point, 3 runs (56 atoms, 64 k-points, spin-polarised, light settings): 6.5 to 9.3 min each on 32 vCPUs (AMD EPYC), summing to 24 min.", "r²SCAN single point, with its SCF unconverged, 3 runs (56 atoms, 64 k-points, spin-polarised, light settings): 4.3 to 5.1 min each on 16 vCPUs (AMD EPYC), summing to 14 min.", "r²SCAN single point with band energies (28 atoms, 6×6×6 k-mesh, bands at 59 k-points, spin-polarised): 49 s on 16 vCPUs (AMD EPYC).", "Together these used 26 vCPU-hours."]}}